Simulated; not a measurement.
{"formula": "V4SiTe4", "space_group": "Pbam", "property": "band gap", "method": {"name": "HSE06, without phonons or spin–orbit coupling", "program": "dft", "known_error": "In our tests on 44 magnetic insulators of 3d metals, HSE06 missed the measured gap, mostly an edge of absorption, by 0.7 eV on average, and was usually too wide."}, "notes": ["Spin–orbit coupling, which is left out, may narrow or close this gap.", "In our tests on 257 tellurides, it took 0.2 eV off the gap in the median, and up to 0.6.", "HSE06's band edges were sought on its k-mesh, at points where the ground state's bands lie at or near their edges, and where its own levels pointed to a narrower gap. So a place that symmetry doesn't fix is usually taken from those bands, and is only rough.", "HSE06 can open a false gap in a magnetic chalcogenide, pnictide or intermetallic compound of V, Cr, Fe, Co or Ni that is really a metal, or make a real gap far too wide: in one of our tests three times the measured one.", "HSE06 with spin–orbit coupling isn't set up here for magnets.", "Coordinates of k are in the reciprocal axes of the conventional cell."], "caution": "Some of these results are doubtful; see the notes after them.", "values": {"band_gap_eV": 0.21, "gap_type": "indirect", "valence_top_at": "zone-boundary point k = (0.5, 0, 0)", "conduction_bottom_at": "near k = (0.5, 0.5, 0.4)", "least_direct_gap_eV": 0.38, "least_direct_gap_at": "zone-boundary point k = (0.5, 0, 0)", "band_gap_with_spin_orbit_eV": null, "sizes_of_the_largest_moments_within_atomic_spheres_μB": {"V": 1.74}}, "structure": {"cell": {"a": 10.258, "b": 17.781, "c": 4.575}, "sites": [["V", "4g", 0.0581, 0.1171, 0], ["V", "4g", 0.2045, 0.9679, 0], ["V", "4h", 0.1032, 0.894, 0.5], ["V", "4h", 0.1847, 0.0605, 0.5], ["Si", "4e", 0, 0, 0.25], ["Te", "4g", 0.178, 0.8177, 0], ["Te", "4g", 0.1788, 0.6039, 0], ["Te", "4h", 0.0965, 0.2036, 0.5], ["Te", "4h", 0.1485, 0.4424, 0.5]], "relaxed_in": "r²SCAN+rVV10", "starting_structure": "a guess, made by putting other elements into another crystal's structure, and relaxing or resizing it with learned potentials"}, "ground_state": {"method": "r²SCAN+rVV10", "program": "dft", "energy_above_hull_meV_per_atom": 51, "band_gap_eV": 0.0, "band_gap_with_spin_orbit_eV": 0.0, "magnetic_order": "antiferromagnetic", "kind_of_order_is_decided_in_this_method": false}, "notes_on_the_results": {"notes": ["The moments change markedly in HSE06: one on V is 1.74 μB, against 0.09 μB in r²SCAN+rVV10.", "HSE06's run for the gap ends with other moments than the ground state's: the moment on one V goes from 0.09 to 1.74 μB.", "The remaining notes are on the crystal's structure and ground state.", "The magnetic order is undecided, since the lowest states are too close to rank with confidence. DFT often gives a metal weak moments that the real one lacks, so this one's may not be real."]}, "run_times": {"this_property": ["HSE06 single point with band energies, 2 runs (36 atoms, 10 k-points, spin-polarised): 3.6 min (bands at 5 k-points) and 3.9 min (bands at 7 k-points) on 32 vCPUs (AMD EPYC).", "PBEsol+U single point, 8 runs (36 atoms, 6 k-points, spin-polarised): 38 s to 1.8 min each on 4 vCPUs, summing to 8.7 min.", "PBEsol+U search for the lowest filling of the orbitals (36 atoms, 6 k-points, spin-polarised, light settings): 2.8 min on 4 vCPUs (Intel Xeon).", "HSE06 single point (36 atoms, 10 k-points, spin-polarised): 1.8 min on 32 vCPUs (AMD EPYC).", "Together these used 5.7 vCPU-hours."]}}